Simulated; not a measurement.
{"formula": "KCe(NH2)4", "space_group": "C2/c", "property": "electric field gradients and quadrupole couplings", "method": {"name": "r²SCAN", "program": "dft", "known_error": "In our tests on 74 crystals, none a known magnet or with a U, 83 quadrupole couplings lay typically 10% from the measured ones, but small ones can be far off, and in four salts with nearly degenerate d orbitals Fe's Mössbauer splittings were mostly 1.6 to 3 times too large."}, "notes": ["The gradients are for atoms at rest. Vzz is the tensor's principal value of largest size. A coupling is the size of eQVzz/h, for the isotope's tabulated quadrupole moment Q (Stone, IAEA, INDC(NDS)-0833, 2021). A site's number counts its element's sites in the structure's order.", "Spin–orbit coupling is left out, which can move the gradients at and beside Ce. In our tests it moved some heavy elements' by next to nothing, and Bi's in Bi₂Se₃ by over half.", "The gradients are those of the magnetic state, whose order, uneven filling of the orbitals or slight distortion can give a site a gradient or an asymmetry that the structure's symmetry forbids. Where it makes a site's atoms differ, the largest is given. An NQR line leaves out the hyperfine field of that order, which would split it.", "Our tests had no ²H, and no ¹⁴N in a molecule. Where water or a CH₃, NH₃ or NH₄ group turns, a measured coupling is an average, and can be far smaller.", "The remaining notes are on the crystal's structure and ground state.", "r²SCAN leaves the 4f electron of trivalent Ce at the Fermi level, which can make an insulator a metal. A partly filled 4f shell has several states in r²SCAN, and a calculation can end in one that is up to 0.1 eV per atom above the lowest.", "Beside the open 4f shell of trivalent Ce, Eu or Yb, the gap in r²SCAN usually opens at the 4f levels, and was 4 to 8 times too narrow in our tests on five oxides.", "r²SCAN can choose the wrong magnetic order, or give one to a crystal that really has none."], "caution": "Some of these results are doubtful; see the notes after them.", "values": {"sites": {"K": {"Vzz_1e21_V_per_m2": 1.65, "asymmetry": 0.55, "isotope": "39K", "quadrupole_coupling_size_MHz": 2.41, "highest_NQR_line_MHz": 1.26}, "Ce": {"Vzz_1e21_V_per_m2": null}, "N1": {"Vzz_1e21_V_per_m2": -6.56, "asymmetry": 0.9, "Vzz_axis": "at 88° to the line to its nearest atom, an H", "isotope": "14N", "quadrupole_coupling_size_MHz": 3.24, "highest_NQR_line_MHz": 3.16}, "N2": {"Vzz_1e21_V_per_m2": -7.2, "asymmetry": 0.83, "Vzz_axis": "at 89° to the line to its nearest atom, an H", "isotope": "14N", "quadrupole_coupling_size_MHz": 3.56, "highest_NQR_line_MHz": 3.41}, "H1": {"Vzz_1e21_V_per_m2": 3.9, "asymmetry": 0.13, "isotope": "2H", "quadrupole_coupling_size_MHz": 0.27, "highest_NQR_line_MHz": 0.211}, "H2": {"Vzz_1e21_V_per_m2": 3.82, "asymmetry": 0.1, "isotope": "2H", "quadrupole_coupling_size_MHz": 0.264, "highest_NQR_line_MHz": 0.204}, "H3": {"Vzz_1e21_V_per_m2": 3.77, "asymmetry": 0.12, "isotope": "2H", "quadrupole_coupling_size_MHz": 0.26, "highest_NQR_line_MHz": 0.203}, "H4": {"Vzz_1e21_V_per_m2": 3.64, "asymmetry": 0.1, "isotope": "2H", "quadrupole_coupling_size_MHz": 0.251, "highest_NQR_line_MHz": 0.195}}}, "structure": {"cell": {"a": 7.404, "b": 16.956, "c": 6.21, "beta": 121.46}, "sites": [["K", "4e", 0, 0.194, 0.25], ["Ce", "4e", 0, 0.4305, 0.25], ["N", "8f", 0.2207, 0.4515, 0.7197], ["N", "8f", 0.222, 0.3294, 0.2134], ["H", "8f", 0.1281, 0.158, 0.7436], ["H", "8f", 0.1317, 0.0241, 0.1954], ["H", "8f", 0.1569, 0.3029, 0.0409], ["H", "8f", 0.2228, 0.4162, 0.8544]], "relaxed_in": "r²SCAN", "starting_structure": "a guess, made by putting other elements into another crystal's structure, and relaxing or resizing it with learned potentials"}, "ground_state": {"method": "r²SCAN", "program": "dft", "energy_above_hull_meV_per_atom": 0, "magnetic_order": "ferromagnetic", "kind_of_order_is_decided_in_this_method": false}, "notes_on_the_results": {"notes": ["In 10²¹ V/m², Vzz comes out as −4.96 (asymmetry 0.91) at Ce. That isn't given as a value, since the f shell may be partly filled, and this calculation can't be relied on for which of its orbitals are filled.", "By Löwdin's projections, N1's p orbital along the axis of Vzz holds 1.71 electrons, and the two across it 1.36 each on average; N2's p orbital along the axis of Vzz holds 1.76 electrons, and the two across it 1.37 each on average. These counts move charge from anions to cations, so they compare only between sites with like neighbours, and to about 0.03 electron. In our tests such counts followed large changes of a gradient, but not always those of about 10%.", "Where the asymmetry is near 1, Vzz's sign and axis say little.", "The remaining notes are on the crystal's structure and ground state.", "The magnetic order is undecided, since the lowest states are too close to rank with confidence."]}, "run_times": {"this_property": ["r²SCAN single point with electric field gradients (28 atoms, 120 k-points, spin-polarised): 87 s on 16 vCPUs (Intel Xeon).", "r²SCAN single point (28 atoms, 120 k-points, spin-polarised): 53 s on 16 vCPUs (Intel Xeon).", "Together these used 37 vCPU-minutes."]}}